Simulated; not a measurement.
{"property": "core-level binding energies and their shifts (XPS)", "surface": "bare AlN(10-10)", "species": "EtOH (ethanol), adsorbed whole. Its O is bonded to 1 Al of the surface.", "structure_from": "r²SCAN+rVV10 in our DFT code relaxed it, after a search with a learned potential. It's the lowest structure found in which the adsorbate stays whole, but the search also met a lower product of a reaction. In that functional it lies at -1.75 eV from the clean slab and the free adsorbate.", "series": ["Core levels after adsorption of water and the alcohols, ROH, on bare AlN(10-10), changing the group R", "Core levels after adsorption of ethyl compounds, EtX, on bare AlN(10-10), changing the head group X", "Core levels after adsorption of EtOH on the bare nonpolar faces of hexagonal semiconductors, changing the compound", "Core levels after adsorption of EtOH on AlN(10-10), changing how the surface is ended"], "slab": "The slab was cut from the bulk crystal, with 4 bilayers and a bare, relaxed back. The lowest 2 are held. Here its cell has 48 Al, 48 N, 2 C, O and 6 H in all, on 0.93 nm², which makes 1.08 of the added species per nm².", "definition": "A binding energy is the energy that takes one electron out of that atom's core shell, with the other electrons relaxed and the nuclei held, as in the main line of an X-ray photoelectron spectrum (XPS). It counts from the clean face's vacuum level, with the substrate's own lines held where they are on the clean face, as spectra are aligned in practice. A measured spectrum counts from the sample's Fermi level, and so lies several eV lower, so it's the distances between the lines here, the substrate's included, that compare with one. A shift is this line less the other, so that a positive one is a higher binding energy. Its initial-state part is the change in the depth of the shell's Kohn–Sham level without a hole, and its final-state part is the rest, which is negative where the hole is better screened. Satellites, multiplets and vibrations are left out.", "method": "Plane-wave PAW DFT in VASP 6.6.1, in r²SCAN, HSE06 and PBEsol, all on that one structure, with a cutoff of 450 eV, real-space projectors, Gaussian smearing of 0.05 eV, the Γ point, and the Coulomb kernel cut off across the vacuum. The PAW files are Al_GW, N_GW, C, O and H. Each energy is the difference of two self-consistent total energies, with and without the hole (ΔSCF). The hole is spherical and has no spin, and the rest of the core is frozen. The runs have no spin. The electron leaves the slab. Our own classical correction turns the thin slab, with a hole in every cell, into a thick solid with one hole. It treats the hole as a charge in a layered dielectric (after Komsa and Pasquarello, Phys. Rev. Lett. 110, 095505, 2013), whose permittivity is the slab's own answer to a field in r²SCAN. With a hole the bands' fillings are held, with few or no empty bands, so VASP's warnings of too few bands and of their order are expected. The energy is minimised until a step gains under 3 meV, or for at most 16 steps (twice, if those still gain over 30), in PBEsol from the ground state's orbitals, and then in each other functional from the last one's. That aims at the state which grows out of the ground state, though where the hole pulls an empty level down, electrons can drift into it. Charges are Bader's, from critic2, and count the hole's own. They're only a rough guide to a shift, since a hole makes its atom's basin swell, and the border between two atoms of one element moves easily. So a species' gain of Bader electrons overstates what the hole draws from the slab, most of all where its atom is bonded to the surface. A bond here is a distance within about 0.4 Å of the sum of two covalent radii.", "scale": "The calculation gives only differences, so each functional is made to match one measured line of each element, which no shift depends on: O 1s at 539.9 eV in H2O gas (as given by Ozaki et al., 2016); C 1s at 290.84 eV in CH4 gas (as given by Wang and Chong, 2025); Al 2p3/2 at 72.7 eV from the Fermi level in aluminium (as given by Preobrajenski et al., 2021), with HSE06 made to match r²SCAN on AlCl3 gas instead; N 1s at 405.52 eV in NH3 gas (as given by Jana and Herbert, 2023). ", "known_errors": "Our lab check was on OH, water and small molecules on oxides, half of them on TiO₂. r²SCAN missed 14 measured shifts between two lines of one element in one sample by 0.30 eV on average, or 11% of their mean size (HSE06 by 0.31 eV and PBEsol by 0.29 eV), and by 1.1 at most, and had the right sign in 14 of the 14 of 0.2 eV or more. It missed 4 distances between lines of unlike elements by 0.34 eV on average, or 0.16% (HSE06 by 0.26 eV and PBEsol by 0.53 eV), and by 0.5 at most. That met our own marks. It had no case like this one, with such a species on this sort of substrate, so these values' errors may be larger. The scale of Al is set in a metallic crystal, and carries over to other materials less well. On such scales r²SCAN's binding energies of gases were off from measurements by -0.1 to +0.1 eV for Sn, -1.2 to -0.3 eV for Ti, -1.1 to -0.3 eV for Cr, +0.3 to +0.4 eV for Fe and +0.2 to +0.9 eV for Co (at most 0.3%), and no other element was tested. A distance between such a line and another element's has that error too, and shifts between like compounds should be surer. On the molecules by which we chose the PAW files, r²SCAN's shifts differed on average from those of all-electron PySCF, whose whole core relaxes, by 0.03 eV for O (2%; 8 molecules; 0.05 eV in the final-state part alone), 0.05 eV for C (1%; 10 molecules; 0.03 eV in the final-state part alone), 0.15 eV for Al (6%; 6 molecules; 0.09 eV in the final-state part alone) and 0.04 eV for N (1%; 8 molecules; 0.02 eV in the final-state part alone). In tests on a few insulators and semiconductors, a line moved by 0.03 eV on average and 0.16 at most with the holes twice as far apart, at the same coverage (21 holes, in PBEsol); by 0.03 eV on average and 0.10 at most with a thicker slab (9 holes, in PBEsol); by 0.01 eV on average and 0.08 at most with a finer k-mesh (15 holes, in PBEsol); by 0.03 eV on average and 0.13 at most with a cutoff of 600 eV and exact projectors (9 holes, in r²SCAN). Between our thin slabs of one compound, the distance of the substrate's own lines from each other varies by up to about 0.4 eV (0.7 in SrTiO₃). No shift of a surface species from a free molecule was checked against measurements, and such a one also has the error of the face's vacuum level. The lines are for this coverage, and include the field of the species in the other cells. In three PBEsol tests outside metals, a quarter of the coverage moved a line by 0.14 to 0.37 eV, or 14 to 27% of the species' change to the vacuum level. A line also depends on its structure: bonds 0.02 Å shorter moved one molecule's Hf 4f by 0.22 eV.", "substrate": {"about": "Its own lines are of a hole on one atom near the clean slab's middle, which is only 4 Å under its outermost atoms, moved by their initial-state shifts to the mean of that element's atoms there.", "binding_energy_eV": {"Al 2p3/2": {"r²SCAN": 77.53, "HSE06": 77.4, "PBEsol": 77.48}, "N 1s": {"r²SCAN": 401.11, "HSE06": 401.12, "PBEsol": 401.35}}, "electronic_permittivity_in_the_slab's_middle_in_r²SCAN": 4.4, "change_of_the_vacuum_level_from_the_clean_face's_in_r²SCAN_eV": -1.11}, "lines": [{"line": "O 1s", "atom": "O1", "which_is": "O in EtOH, bonded to H and C, and to Al of the surface", "atoms_like_it_with_itself": 1, "bond_lengths_ang": {"H": [0.97], "C": [1.46], "surface Al": [1.9]}, "height_over_the_clean_face's_outermost_heavy_atom_ang": 1.8, "binding_energy_eV": {"r²SCAN": 539.66, "HSE06": 539.64, "PBEsol": 539.62}, "shifts": [{"from": "free EtOH's O bonded to H and C", "eV": {"r²SCAN": 0.89, "HSE06": 0.88, "PBEsol": 0.78}, "initial-state_part_in_r²SCAN_eV": 2.74, "final-state_part_in_r²SCAN_eV": -1.85}], "in_r²SCAN": {"bader_charge_without_and_with_the_hole_e": [-1.31, -0.84], "species'_gain_of_bader_electrons_with_the_hole": 0.19, "correction_for_the_hole's_images_already_included_eV": 3.68}}, {"line": "C 1s", "atom": "C2", "which_is": "C in EtOH, bonded to 2 H, O and C", "atoms_like_it_with_itself": 1, "bond_lengths_ang": {"H": [1.09, 1.09], "O": [1.46], "C": [1.51]}, "height_over_the_clean_face's_outermost_heavy_atom_ang": 2.7, "binding_energy_eV": {"r²SCAN": 292.34, "HSE06": 292.44, "PBEsol": 292.23}, "shifts": [{"from": "free EtOH's C bonded to 2 H, O and C", "eV": {"r²SCAN": 0.0, "HSE06": 0.06, "PBEsol": -0.12}, "initial-state_part_in_r²SCAN_eV": 1.5, "final-state_part_in_r²SCAN_eV": -1.5}], "in_r²SCAN": {"bader_charge_without_and_with_the_hole_e": [0.4, -0.64], "species'_gain_of_bader_electrons_with_the_hole": 0.21, "correction_for_the_hole's_images_already_included_eV": 3.84}}, {"line": "C 1s", "atom": "C3", "which_is": "C in EtOH, bonded to 3 H and C", "atoms_like_it_with_itself": 1, "bond_lengths_ang": {"H": [1.09, 1.09, 1.1], "C": [1.51]}, "height_over_the_clean_face's_outermost_heavy_atom_ang": 2.9, "binding_energy_eV": {"r²SCAN": 290.67, "HSE06": 290.69, "PBEsol": 290.59}, "shifts": [{"from": "free EtOH's C bonded to 3 H and C", "eV": {"r²SCAN": -0.07, "HSE06": -0.06, "PBEsol": -0.18}, "initial-state_part_in_r²SCAN_eV": 1.34, "final-state_part_in_r²SCAN_eV": -1.41}], "in_r²SCAN": {"bader_charge_without_and_with_the_hole_e": [-0.02, -1.12], "species'_gain_of_bader_electrons_with_the_hole": 0.13, "correction_for_the_hole's_images_already_included_eV": 3.92}}, {"line": "Al 2p3/2", "atom": "Al4", "which_is": "surface Al bonded to 3 N, and to O of the species", "atoms_like_it_with_itself": 1, "bond_lengths_ang": {"N": [1.8, 1.86, 1.87], "species O": [1.9]}, "height_over_the_clean_face's_outermost_heavy_atom_ang": -0.1, "binding_energy_eV": {"r²SCAN": 78.16, "HSE06": 78.06, "PBEsol": 78.08}, "shifts": [{"from": "the substrate's own line", "eV": {"r²SCAN": 0.62, "HSE06": 0.66, "PBEsol": 0.6}, "initial-state_part_in_r²SCAN_eV": 0.37, "final-state_part_in_r²SCAN_eV": 0.25}], "in_r²SCAN": {"bader_charge_without_and_with_the_hole_e": [2.41, 2.73], "correction_for_the_hole's_images_already_included_eV": 3.33}}], "agreement_of_the_functionals": {"shifts_whose_sign_they_agree_on": 2, "shifts_whose_sign_they_disagree_on": 0, "other_shifts_within_0.1_eV_of_zero_in_one_or_more": 2, "their_mean_span": "0.12 eV, or 30% of the shifts' mean size"}, "clean_face's_top_atoms'_binding_energies_in_r²SCAN_eV": ["Al bonded to 3 N, 0.2 Å deep: 78.31", "Al bonded to 4 N, 0.8 Å deep: 77.14"], "structure": {"about": "In Å, with z along the outward normal. The atoms with lines are numbered, and the rest of the species and the slab's nearest atoms follow.", "cell_ang": [[10.556, 0.0, 0.0], [-4.685, 8.773, 0.0], [0.0, 0.0, 23.0]], "atoms": ["O1 0.00 0.00 0.00", "C2 0.91 -0.69 0.92", "C3 2.22 0.05 1.05", "Al4 -0.13 0.25 -1.88", "H 2.07 1.10 1.30", "H 2.83 -0.05 0.15", "H 2.80 -0.40 1.86", "H 1.04 -1.67 0.46", "H 0.38 -0.78 1.86", "H -0.28 0.88 0.31", "N -0.98 1.83 -1.81", "N -1.16 -1.10 -2.66", "N 1.56 0.35 -2.66", "N 1.38 -2.57 -1.80", "N 4.10 -1.10 -1.80", "Al 2.58 1.74 -2.04", "Al -2.60 1.61 -2.58", "Al 0.11 3.06 -2.58", "Al -1.45 -0.55 -4.48", "Al 1.27 0.90 -4.48", "Al 2.46 -1.31 -2.59", "Al -0.28 -2.77 -2.58", "Al -2.88 -1.18 -2.03", "N -2.35 1.11 -4.45", "N 0.39 2.57 -4.45", "N 0.19 -0.36 -5.35", "N 1.76 3.28 -1.80", "N -3.71 0.36 -1.81"]}, "run_times": ["the ground state of a slab in VASP, in PBEsol and then r²SCAN and then HSE06, with its answer to a field (105 atoms): 548 s on 16 vCPUs (AMD EPYC).", "a core hole of a slab in VASP, in PBEsol and then r²SCAN and then HSE06, 4 runs (105 atoms): 322 to 563 s each on 16 vCPUs (AMD EPYC)."]}